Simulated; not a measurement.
{"property": "how strain changes a hop's barrier", "host": "rhombohedral LaAlO3", "formula": "LaAlO3", "defect": "an interstitial S", "symbol": "S_i", "method": "Plane-wave PAW DFT, in a supercell of 160 sites with one k-point away from Γ, Gaussian smearing of 0.01 eV and no symmetry, at 0 K and without vibrations, dispersion or spin–orbit coupling. The starts are the lowest form and the highest saddle of the lowest path for long-range travel that a search with elastic bands had found in r²SCAN, without strain and with an older build. r²SCAN relaxed the atoms to 0.005 eV/Å without strain, and to 0.01 at each strain of the series. The saddle, to twice those forces, came from a minimum-mode search that tested its curvature and order once but not its ends, and was mostly followed by relaxations across that mode and our own Newton steps along it. HSE06 and PBEsol each moved the atoms again, without strain. Each method has its own lattice and elastic constants, and its cutoff's middle is 570 eV in r²SCAN, 510 eV in HSE06 and 510 eV in PBEsol. Each relaxed cell was searched for lower electronic states. A strained one starts from the unstrained structure and magnetic order, so another form may come lower under strain. Dipoles come from the stress less the perfect supercell's, averaged over the defect's own symmetry. Charged formation energies have Kumagai and Oba's correction, with r²SCAN's static permittivity and its slope in the strain. Their dipoles take the band edge's own slope, in place of the program's estimated offset. A barrier is a plain difference of energies.", "known_error": "This kind missed its check against measurements. The main methods missed five measured migration volumes, all small, by 93% of their mean size on average. Only one was in a host with a gap, germanium, where r²SCAN has the right sign but over twice the size. No saddle's anisotropy was checked. A migration volume can depend on the supercell's size, mostly in oxides and Ge. In r²SCAN a larger supercell changed 13 of 77 migration volumes by over 10% and 0.5 Å³, with a median of 19% among those. Ten of them were among the 32 in oxides, and two among the five in Ge.", "definitions": "Strain and stress are positive in tension. The conventional cell's a lies along x and its b in the plane of x and y, and tensors are listed as xx, yy, zz, yz, xz and xy. The elastic dipole is minus the formation energy's slope in the strain, with the atoms' chemical potentials fixed. The relaxation volume is that energy's slope in the pressure, where 1 Å³ is 6.24 meV/GPa. It's the crystal's change of volume at a fixed number of sites. An atom's listed neighbours are only its nearest, and may leave out bonds that are over about a tenth longer. A charged defect's values depend on where its electrons go, and have the Fermi level tied to the valence band's top unless they name the conduction band. Where a strain splits either edge, dipoles and slopes take its mean. The barrier is the saddle's energy over the lowest form's, which needn't lie beside it, and leaves out the defect's formation. The migration dipole is the saddle's less the mean over the lowest form's orientations, and a positive migration volume means that pressure raises the barrier. Under biaxial strain the crystal is a film on the named plane with a free face, and under uniaxial stress a bar along the named direction with free sides, both by linear elasticity. Slopes are for the printed orientation under each equivalent plane or direction. The series takes at each sign the one that lowers the energy most, as if the defect could turn, and does so for the form and the saddle separately, so it gives the easiest copy of this hop, which needn't be enough for long-range travel. The barrier's slopes hold only while a strain splits the lowest form's orientations by less than kT.", "notes": ["This host's stress is far from linear in a strain of 1%, so its elastic constants, and the volumes and slopes that rest on them, are rough.", "Another saddle on the path lay within 0.15 eV of this one, and could become the highest under strain.", "Another path's top lay within 0.15 eV of this saddle, and could come lower under strain.", "This charge needn't be the stable one at a given Fermi level.", "Without strain, one such path runs only along one line, or any equivalent one, and the search found none as low that spreads further.", "The series has no value for the lowest form at a biaxial strain of -2%, a biaxial strain of -1% and a uniaxial strain of -1%, since the whole supercell distorted, so the strained host may not be stable around it.", "The test that the saddle is of first order didn't settle.", "At a biaxial strain of -1% in r²SCAN, the saddle may have changed its form, as an atom moved 0.27 Å and its energy is 36 meV lower than the stresses account for.", "At a uniaxial strain of +1% in r²SCAN, the saddle may have changed its form, as its energy is 16 meV higher than the stresses account for.", "The series has no value for the saddle at a biaxial strain of -2% and a uniaxial strain of -1%, since the whole supercell distorted, so the strained host may not be stable around it."], "host_crystal": {"space_group": "R-3c", "a_b_c_Å": {"r²SCAN": [5.369, 5.369, 13.111], "HSE06": [5.359, 5.359, 13.07], "PBEsol": [5.354, 5.354, 13.05]}, "volume_per_atom_Å3": {"r²SCAN": 10.91, "HSE06": 10.83, "PBEsol": 10.8}, "bulk_modulus_GPa": {"r²SCAN": 200, "HSE06": 200, "PBEsol": 195}, "elastic_constants_in_r²SCAN_GPa": {"C11": 335, "C12": 164, "C13": 95, "C14": 47, "C24": -47, "C33": 427, "C44": 114, "C56": 47, "C66": 86}, "band_gap_eV": {"r²SCAN": 4.39, "HSE06": 5.46, "PBEsol": 3.94}, "gap_under_pressure_meV_per_GPa": {"r²SCAN": -5.9, "HSE06": -9.1, "PBEsol": -7.3}}, "lowest_form": {"charge": 2, "net_spin_μB": 0, "structure_in_r²SCAN": {"point_group_within_0.1_Å": "1", "in_words": "One S lies between the sites, with 2 O at 1.72 Å and 2 La at 2.53 Å. The host's other largest moves are La by 0.63 Å and La by 0.63 Å.", "nearest_atoms_Å": ["S 0.00 0.00 0.00", "O 0.15 1.38 1.02", "O -1.31 -0.70 0.86", "La -1.68 0.98 -1.62", "La 1.89 -1.10 1.28"]}, "Bader_charges_and_volumes_in_r²SCAN": "S +0.90 e and 10.0 Å³; the perfect host's Al +2.60 e and 3.0 Å³; the perfect host's La +2.14 e and 16.6 Å³; the perfect host's O -1.58 e and 11.6 Å³", "elastic_dipole_eV": {"r²SCAN": [28.3, 22.7, 31.3, -3.6, 8.3, -2.1], "HSE06": [27.2, 22.5, 32.7, -3.6, 8.1, -0.8], "PBEsol": [24.7, 21.7, 30.9, -3.2, 8.1, 0.6]}, "relaxation_volume_Å3": {"r²SCAN": 21.9, "HSE06": 21.9, "PBEsol": 21.0}, "relaxation_volume_with_the_Fermi_level_at_the_conduction_band_Å3": {"r²SCAN": 20.0, "HSE06": 19.0, "PBEsol": 18.7}}, "saddle": {"charge": 2, "net_spin_μB": 0, "structure_in_r²SCAN": {"point_group_within_0.1_Å": "1", "in_words": "One S lies between the sites, with 2 O at 1.68 to 1.78 Å, 1 Al at 2.26 Å and 2 La at 2.54 to 2.61 Å. The host's other largest moves are La by 0.51 Å, Al by 0.51 Å, O by 0.46 Å and La by 0.41 Å.", "nearest_atoms_Å": ["S 0.00 0.00 0.00", "O -1.19 1.14 -0.35", "O 0.59 -1.62 -0.42", "O 0.28 0.15 -2.02", "Al -1.16 -0.96 -1.68", "La 2.26 1.10 -0.39", "La -1.02 -0.84 2.25"]}, "Bader_charges_and_volumes_in_r²SCAN": "S +0.68 e and 11.0 Å³", "elastic_dipole_eV": {"r²SCAN": [37.8, 28.2, 32.0, 0.9, 1.9, 2.3], "HSE06": [37.0, 27.2, 33.0, 1.1, 1.1, 1.2], "PBEsol": [34.1, 29.3, 29.2, 0.3, 1.0, -0.1]}, "relaxation_volume_Å3": {"r²SCAN": 26.1, "HSE06": 25.9, "PBEsol": 25.4}, "relaxation_volume_with_the_Fermi_level_at_the_conduction_band_Å3": {"r²SCAN": 24.2, "HSE06": 23.0, "PBEsol": 23.0}}, "hop": {"largest_moves_between_its_ends": "S by (-0.7, 0.3, -1.1) Å and O by (-0.4, 0.7, -0.3) Å", "barrier_eV": {"r²SCAN": 1.8, "HSE06": 1.92, "PBEsol": 1.83}, "migration_dipole_eV": {"r²SCAN": [12.3, 2.7, 0.7, 0.9, 1.9, 2.3], "HSE06": [12.2, 2.3, 0.3, 1.1, 1.1, 1.2], "PBEsol": [10.9, 6.2, -1.6, 0.3, 1.0, -0.1]}, "migration_volume_Å3": {"r²SCAN": 4.3, "HSE06": 4.0, "PBEsol": 4.4}, "slopes_of_the_barrier": {"meV_per_%_of_biaxial_strain": {"(0 0 1)": {"r²SCAN": -147, "HSE06": -144, "PBEsol": -178}}, "meV_per_%_of_strain_under_uniaxial_stress": {"[1 0 0]": {"r²SCAN": -102, "HSE06": -101, "PBEsol": -62}, "[1 1 0]": {"r²SCAN": -19, "HSE06": -7, "PBEsol": 6}, "[0 1 0]": {"r²SCAN": 21, "HSE06": 13, "PBEsol": -13}}}, "classical_rates_with_an_assumed_prefactor_of_1e13_per_s": {"at_400_°C": {"log10_of_hops_per_s": {"r²SCAN": -0.5, "HSE06": -1.4, "PBEsol": -0.7}, "factor_at_1_GPa_of_pressure": {"r²SCAN": 0.63, "HSE06": 0.65, "PBEsol": 0.63}, "range_of_the_methods_in_decades": 0.9}}}, "agreement_of_the_methods": "Each of the defect's volumes and slopes has 3 methods. Of the 9 that aren't close to zero, they differ on the sign of 2 (the uniaxial slope for the barrier on [1 1 0] and the uniaxial slope for the barrier on [0 1 0]), and their range is a median 8% of the largest size.", "series_in_r²SCAN": {"hydrostatic_pressure": {"volume_change_%": [-1.5, 0.0, 1.5], "pressure_GPa": [3.11, 0.0, -2.89], "lowest_form": {"mean_distance_from_S_to_its_2_nearest_O_Å": [1.73, 1.721, 1.712]}, "saddle": {"mean_distance_from_S_to_its_2_nearest_O_Å": [1.724, 1.728, 1.731]}, "barrier_eV": [1.883, 1.802, 1.722]}, "biaxial_strain_on_(0 0 1)": {"strain_%": [-2.0, -1.0, 0.0, 1.0, 2.0], "stress_GPa": [-9.87, -4.75, 0.0, 4.41, 8.51], "volume_change_per_unit_strain": 1.56, "lowest_form": {"mean_distance_from_S_to_its_2_nearest_O_Å": [null, null, 1.721, 1.717, 1.713]}, "saddle": {"mean_distance_from_S_to_its_2_nearest_O_Å": [null, 1.714, 1.728, 1.735, 1.743]}, "barrier_eV": [null, null, 1.802, 1.643, 1.488]}, "uniaxial_stress_along_[1 0 0]_unless_another_is_named": {"strain_%": [-1.0, 0.0, 1.0], "stress_GPa": [-2.92, 0.0, 3.09], "volume_change_per_unit_strain": 0.35, "lowest_form": {"mean_distance_from_S_to_its_2_nearest_O_Å": [null, 1.721, 1.721]}, "saddle": {"mean_distance_from_S_to_its_2_nearest_O_Å": [null, 1.728, 1.725]}, "barrier_eV": [null, 1.802, 1.79]}}, "run_times": ["r²SCAN relaxation and search for lower states of the perfect supercell, in the DFT code (160 atoms): 339 s on 8 vCPUs (AMD EPYC).", "r²SCAN relaxation and search for lower states, in the DFT code (161 atoms): 287 s on 8 vCPUs (AMD EPYC 9755).", "r²SCAN relaxations and searches for lower states under strain of the perfect supercell, in the DFT code, 5 runs (160 atoms): 477 to 950 s each on 8 vCPUs (AMD EPYC).", "r²SCAN relaxations and searches for lower states under strain, in the DFT code (161 atoms): 2,285 s on 8 vCPUs (AMD EPYC 9755).", "r²SCAN saddle search and search for lower states, in the DFT code (161 atoms): 1,569 s on 8 vCPUs (AMD EPYC 9755).", "r²SCAN saddle searches and searches for lower states under strain, in the DFT code (161 atoms): 5,249 s on 8 vCPUs (AMD EPYC 9755).", "HSE06 relaxation and search for lower states of the perfect supercell, in the DFT code (160 atoms): 37 s on one H200.", "HSE06 relaxation and search for lower states, in the DFT code (161 atoms): 32 s on one H100.", "HSE06 saddle search and search for lower states, in the DFT code (161 atoms): 104 s on one H100.", "PBEsol relaxation and search for lower states of the perfect supercell, in the DFT code (160 atoms): 165 s on 8 vCPUs (AMD EPYC).", "PBEsol relaxation and search for lower states, in the DFT code (161 atoms): 270 s on 8 vCPUs (AMD EPYC 9755).", "PBEsol saddle search and search for lower states, in the DFT code (161 atoms): 360 s on 8 vCPUs (AMD EPYC 9755)."]}